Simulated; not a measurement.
{"formula": "Li3Al2", "space_group": "R-3m", "property": "relaxed structure and ground state", "method": {"name": "RPBE", "program": "dft", "in_general": "The crystal is relaxed with density functional theory in a plane-wave PAW code, using RPBE, a GGA functional, with spin. DFT starts from a learned potential's guess (PET-MAD or PET-OMat) where that lies near the starting structure, and from the starting structure too where the guess goes far. A few collinear magnetic orders are tried wherever a moment survives, and the relaxation keeps the starting symmetry unless such an order lowers it. All this is at 0 K, for perfectly ordered crystals, without zero-point energy, spin–orbit coupling, a Hubbard U or long-range dispersion forces."}, "structure": {"cell": {"a": 4.498, "c": 14.275}, "sites": [["Li", "3a", 0, 0, 0], ["Li", "6c", 0, 0, 0.4028], ["Al", "6c", 0, 0, 0.1969]], "relaxed_in": "RPBE", "starting_structure": "a calculated one from the Materials Project", "before_relaxation": {"space_group": "R-3m", "cell": {"a": 4.434, "c": 14.119}, "sites": [["Li", "3a", 0, 0, 0], ["Li", "6c", 0, 0, 0.4022], ["Al", "6c", 0, 0, 0.1964]]}}, "values": {"volume_Å3_per_atom": 16.67, "density_g_per_cm3": 1.49, "formation_energy_eV_per_atom": -0.18, "band_gap_eV": 0.0, "magnetic_order": "none"}, "notes_on_the_results": {"notes": ["Relaxed Li₃Al₂: space group R-3m, 5 atoms in the primitive cell, 16.67 Å³ per atom, 1.49 g/cm³", "Neighbours: Li1 has 6 Li at 2.78 Å and 8 Al (2 at 2.81 and 6 at 3.25 Å). Li2 has 7 Al (3 at 2.77, 1 at 2.94 and 3 at 3.17 Å) and 7 Li (4 at 2.78 and 3 at 3.27 Å). Al has 3 Al at 2.74 Å and 11 Li at 2.77 to 3.25 Å.", "Formation energy: −0.180 eV per atom, from bcc Li (space group Im-3m) and fcc Al (space group Fm-3m).", "Magnetism: no moments survive from a start with parallel spins.", "Band gap (RPBE): none, so it is a metal. The density of states at the Fermi level, averaged over about 0.1 eV, is 0.21 per eV per atom."]}, "run_times": {"this_calculation": ["RPBE single point, 4 runs (5 atoms): from 4 s (100 k-points, spin-polarised) to 6 s (11×11×11 k-mesh) on 4 vCPUs, summing to 19 s.", "RPBE relaxation, 2 runs (5 atoms): 7 s (675 k-points, 6 steps) and 9 s (11×11×11 k-mesh, 4 steps) on 4 vCPUs (Intel Xeon).", "RPBE single point with band energies (5 atoms, 675 k-points, bands at 292 k-points): 6 s on 4 vCPUs (Intel Xeon).", "Together these used 2.7 vCPU-minutes."]}}